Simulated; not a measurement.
{"formula": "Ba2Cu4SnGe3", "space_group": "P-4m2", "property": "relaxed structure and formation energy", "method": {"name": "r²SCAN", "program": "dft", "known_error": "On alloys and other crystals with few anions or none in our tests, it missed measured formation enthalpies by 0.05 eV per atom and volumes by 1.5% on average. Its competing phases and elements may have used any of our builds. Put on one zero, their energies agreed within 0.13 meV per atom in nine of ten, but about one magnetic run in fifty ended in another state."}, "notes": ["A learned potential took the relaxation's first steps, and DFT finished it. No distortion of lower symmetry was looked for, except any that an order of spins or orbitals brings, so the crystal may be unstable against one.", "The values with spin–orbit coupling rest on a further run, with no atom moved. All the others leave it out.", "The hull is built from a list of measured and predicted phases of these elements, in the same method. Most of those were relaxed by a learned potential and then loosely by DFT, which in a few left the potential's cell as it was.", "In our tests the cohesive energies of 22 transition metals missed by 0.4 eV per atom on average, and a compound carries its elements' errors in proportion.", "The states at the Fermi level are averaged over about 0.1 eV.", "A label such as Cu1 counts that element's sites, in the structure's order.", "The formation energy is relative to bcc Ba, fcc Cu, grey Sn and diamond Ge.", "Our list of phases has no other structure of this formula, so none was compared.", "r²SCAN puts grey tin, the reference for Sn, about 0.1 eV per atom too far below white tin, the metal (against the real difference in Mehl et al., arXiv:2010.07168). So a metal's formation energy can be about 0.1 eV too high for each Sn atom, as our fit to measured intermetallics also finds, with a wide scatter. That changes its energy above the hull only where elemental Sn is a competing phase."], "structure": {"cell": {"a": 4.42, "c": 10.632}, "sites": [["Ba", "2g", 0, 0.5, 0.2384], ["Cu", "1a", 0, 0, 0], ["Cu", "1b", 0.5, 0.5, 0], ["Cu", "2g", 0, 0.5, 0.6375], ["Sn", "1c", 0.5, 0.5, 0.5], ["Ge", "1d", 0, 0, 0.5], ["Ge", "2g", 0, 0.5, 0.8847]], "relaxed_in": "r²SCAN", "before_relaxation": {"source": "a calculated one from the Alexandria database", "space_group": "P-4m2", "cell": {"a": 4.466, "c": 10.712}, "sites": [["Ba", "2g", 0, 0.5, 0.2387], ["Cu", "1a", 0, 0, 0], ["Cu", "1b", 0.5, 0.5, 0], ["Cu", "2g", 0, 0.5, 0.6382], ["Sn", "1c", 0.5, 0.5, 0.5], ["Ge", "1d", 0, 0, 0.5], ["Ge", "2g", 0, 0.5, 0.8848]]}}, "values": {"formation_energy_eV_per_atom": -0.305, "energy_above_hull_meV_per_atom": 83, "cohesive_energy_eV_per_atom": 3.76, "band_gap_eV": 0.0, "states_at_fermi_level_per_eV_per_atom": 0.45, "unenhanced_sommerfeld_coefficient_mJ_per_K2_per_mol_of_atoms": 1.06, "density_g_per_cm3": 6.92, "volume_Å3_per_atom": 20.77, "magnetic_order": "none", "formation_energy_with_spin_orbit_eV_per_atom": -0.306, "band_gap_with_spin_orbit_eV": 0.0, "states_at_fermi_level_with_spin_orbit_per_eV_per_atom": 0.45, "dimensions_of_bonding": 3, "is_polar": false, "nearest_neighbours_Å": {"Cu–Ge": 2.53, "Cu–Sn": 2.65, "Ba–Cu": 3.36}, "neighbours": {"Ba": "8 Cu (4 at 3.36 and 4 at 3.39 Å), 6 Ge (4 at 3.39 and 2 at 3.55 Å) and 2 Sn at 3.55 Å [1 more Ge at 3.76 Å]", "Cu1 and Cu2": "4 Ge at 2.53 Å, 4 Cu at 3.13 Å and 4 Ba at 3.36 Å", "Cu3": "3 Ge (1 at 2.63 and 2 at 2.65 Å), 2 Sn at 2.65 Å and 4 Ba at 3.39 Å", "Sn": "4 Cu at 2.65 Å, 4 Ge at 3.13 Å and 4 Ba at 3.55 Å [distorted cuboctahedron]", "Ge1": "4 Cu at 2.65 Å, 4 Sn at 3.13 Å and 4 Ba at 3.55 Å [distorted cuboctahedron]", "Ge2": "5 Cu (4 at 2.53 and 1 at 2.63 Å) and 4 Ba at 3.39 Å [1 more Ba at 3.76 Å]"}, "shortest_distances_of_other_pairs_Å": {"Ge–Ge": 3.97}, "lowest_mixture_of_other_formulas": [{"formula": "BaGe2", "space_group": "Pnma", "share_of_atoms": 0.45, "formation_energy_eV_per_atom": -0.631, "structure_is_from": "the Materials Project"}, {"formula": "Cu", "share_of_atoms": 0.4}, {"formula": "BaSn2", "space_group": "P-3m1", "share_of_atoms": 0.15, "formation_energy_eV_per_atom": -0.696, "structure_is_from": "the Materials Project"}], "energy_above_that_mixture_meV_per_atom": 83}, "notes_on_the_results": {"notes": ["No lower state came from starting with parallel spins."]}, "run_times": {"relaxation_and_ground_state": ["The learned potential PET-MAD, first guess at the structure, which DFT may not use (10 atoms): 13 s on 4 vCPUs (AMD EPYC).", "r²SCAN single point, 5 runs (10 atoms): from 14 s (192 k-points, light settings) to 29 s (432 k-points) on 4 vCPUs (AMD EPYC), summing to 1.8 min.", "r²SCAN relaxation, 2 runs (10 atoms): 12 s (196 k-points, 5 steps) and 17 s (432 k-points, 4 steps) on 16 vCPUs (AMD EPYC).", "r²SCAN single point with band energies (10 atoms, 256 k-points, bands at 121 k-points): 17 s on 16 vCPUs (AMD EPYC).", "r²SCAN single point with density of states (10 atoms, 147 k-points, 1,176-point k-mesh for the density of states): 12 s on 16 vCPUs (AMD EPYC).", "r²SCAN+SOC single point with density of states (10 atoms, 147 k-points, 1,176-point k-mesh for the density of states): 51 s on 16 vCPUs (AMD EPYC).", "Together these used 37 vCPU-minutes."]}}